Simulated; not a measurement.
{"formula": "Sr8As5Cl", "space_group": "I-4", "property": "spin–orbit splittings at the band edges", "method": {"name": "r²SCAN with spin–orbit coupling", "program": "dft", "known_error": "In our tests on 11 semiconductors with no atom heavier than tellurium, r²SCAN's split-off energies were typically 5% under the measured ones (in Carrier and Wei, arXiv:cond-mat/0403409), while its gaps are usually too narrow, and its spin splittings have had only one test against measurement (Sakano et al., arXiv:1205.3005)."}, "notes": ["The bands, and so the gap, were made self-consistent with spin–orbit coupling, with no atom moved.", "The remaining notes are on the crystal's structure and ground state.", "The gap in r²SCAN+rVV10 is typically 20 to 30% too narrow, by our tests."], "values": {"r²SCAN_gap_without_the_coupling_eV": 1.63, "r²SCAN_gap_with_the_coupling_eV": 1.56, "valence_top_at": "Γ", "conduction_bottom_at": "Γ", "valence_split_off_energy_eV": 0.21, "valence_spin_splitting_meV": 0, "valence_spin_splitting_coefficient_α_eV_Å": "under 0.05", "conduction_spin_splitting_meV": 0, "conduction_spin_splitting_coefficient_α_eV_Å": "under 0.05"}, "structure": {"cell": {"a": 9.406, "c": 9.428}, "sites": [["Sr", "8g", 0.0702, 0.1744, 0.3055], ["Sr", "8g", 0.0713, 0.3116, 0.9307], ["As", "2a", 0, 0, 0], ["As", "8g", 0.1319, 0.2488, 0.6189], ["Cl", "2c", 0, 0.5, 0.25]], "relaxed_in": "r²SCAN+rVV10", "starting_structure": "a calculated one from the Alexandria database"}, "ground_state": {"method": "r²SCAN+rVV10", "program": "dft", "energy_above_hull_meV_per_atom": 0, "magnetic_order": "none"}, "notes_on_the_results": {"notes": ["Without the coupling, the valence edge at Γ has three levels within 163 meV. With it, the second pair of levels there lies 78 meV lower than the first, and the third 298 meV lower. That fits one threefold level which the crystal field has split, with a split-off energy of 212 meV, though the levels' orbitals weren't examined.", "Without the coupling, the conduction edge isn't a threefold level that lies clear of the other bands, so it gets no split-off energy.", "Spins at the valence edge: the band's two branches lie within 1 meV of each other. Near Γ they have no splitting that is linear in k, or one with a coefficient under 0.05 eV Å. The fit gives about 0.010, which is too small to be resolved here.", "Spins at the conduction edge: the band's two branches lie within 1 meV of each other. Near Γ they have no splitting that is linear in k, or one with a coefficient under 0.05 eV Å."]}, "run_times": {"this_property": ["r²SCAN single point, 2 runs (14 atoms): 17 s (3×3×3 k-mesh) and 36 s (96 k-points) on 4 vCPUs (Intel Xeon).", "r²SCAN single point with band energies (14 atoms, 3×3×3 k-mesh, bands at 44 k-points): 22 s on 16 vCPUs (Intel Xeon).", "r²SCAN single point with band energies (14 atoms, 3×3×3 k-mesh, bands at 3 k-points): 20 s on 4 vCPUs (Intel Xeon).", "r²SCAN+SOC single point with band energies (14 atoms, 3×3×3 k-mesh, with a search for the band edges over many further k-points): 86 s on 16 vCPUs (Intel Xeon).", "Together these used 34 vCPU-minutes."]}}